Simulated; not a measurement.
{"formula": "NaAg3S2", "space_group": "Fd-3m", "property": "refractive index and optical absorption", "method": {"name": "r²SCAN by independent particles, moved to HSE06's gap, without excitons, local fields, phonons or spin–orbit coupling", "program": "dft", "known_error": "In our tests on 54 crystals with direct gaps over 1.2 eV, it missed the refractive index measured below the gap by 3% on average, while Abbe numbers were about a quarter too high, and absorption near the edge was often only half the measured."}, "notes": ["The onsets share the error of HSE06's gap. In our tests on 80 compounds of Cu or Ag, HSE06 missed the measured gap by 0.35 eV on average, and was usually too narrow.", "The remaining notes are on the crystal's structure and ground state.", "r²SCAN puts Cu's and Ag's filled d levels too high, so such a compound's gap is typically 0.6 to 1.1 eV too narrow, and can close."], "caution": "Some of these results are doubtful; see the notes after them.", "structure": {"origin_choice": 2, "cell": {"a": 12.407}, "sites": [["Na", "16c", 0, 0, 0], ["Ag", "48f", 0.4534, 0.125, 0.125], ["S", "32e", 0.2359, 0.2359, 0.2359]], "relaxed_in": "r²SCAN", "starting_structure": "a measured one from the Crystallography Open Database"}, "values": {"refractive_index_at_long_wavelengths": 2.59, "electronic_permittivity": 6.72, "refractive_index_at_589_nm": 2.87, "abbe_number": null, "onset_of_direct_absorption_at_1_per_μm_eV": 2.44, "onset_above_band_gap_eV": 0.49, "onset_of_direct_absorption_at_10_per_μm_eV": 2.89, "direct_absorption_at_589_nm_per_μm": 0.12, "efficiency_of_an_ideal_solar_cell_0.5_μm_thick_by_direct_absorption_percent": 12.8}, "ground_state": {"method": "r²SCAN", "program": "dft", "energy_above_hull_meV_per_atom": 0, "magnetic_order": "none"}, "notes_on_the_results": {"notes": ["Every transition is moved up by 0.51 eV, which makes the least direct gap 1.95 eV, as in HSE06. That is also its band gap.", "The transition across r²SCAN's least direct gap, at Γ, is forbidden or nearly so: its Kane energy 2|p|²/m is under 0.01 eV. The first transition at that point whose mean Kane energy is 1 eV or more lies 0.50 eV higher.", "Direct absorption that is under 1 per μm, but can still matter in a thick piece, begins at the least direct gap of 1.95 eV.", "Up to 9 eV, the mean ε₂, smoothed by 0.1 eV, has peaks of 7.0 at 3.7 eV and 14 at 4.7 eV.", "Light of 589 nm lies above the direct gap, so the index there is the real part of a complex one, which we haven't tested and which can change fast with the wavelength. The index rises by 0.3253 from 656 to 486 nm, for an Abbe number of 5.7, which doesn't count, since the crystal absorbs at or near those wavelengths.", "Sunlight (AM1.5G) offers 15.7 mA/cm² above the band gap of 1.95 eV, of which a film 500 nm thick on a mirror, with no reflection at its front, absorbs 8.5. With only the radiative loss of a perfect absorber with that gap, a film's efficiency would be 12.8%.", "The remaining notes are on the crystal's structure and ground state.", "Learned potentials relaxed some other structures of this formula and put them higher, and DFT didn't calculate them, so one may still be lower."]}, "run_times": {"this_property": ["HSE06 single point with band energies (24 atoms, 3×3×3 k-mesh, bands at 3 k-points): 58 s on 16 vCPUs (AMD EPYC).", "r²SCAN single point with independent-particle optics, 2 runs (24 atoms, 4×4×4 k-mesh): 29 s (1 k-point for the optics, 34 empty bands) and 7.3 min (92 empty bands, k·p interpolation between the k-points) on 4 vCPUs (AMD EPYC).", "Together these used 47 vCPU-minutes."]}}